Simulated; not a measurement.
{"formula": "MnSeS", "space_group": "R3m", "property": "electronic permittivity and Born charges", "method": {"name": "HSE06 perturbation theory, with the ions held, on the structure from r²SCAN+rVV10, in its magnetic order and averaged over that order's domains", "program": "dft", "known_error": "In our tests of HSE06 on 15 magnetic insulators, beside four in which it gave no value or didn't finish, the electronic permittivity was typically 6% from the measured one, and no crystal's mean error was much over 10%, except in two compounds of Eu, whose values were 20 and 51% too high, but no tested crystal was made of layers or chains."}, "notes": ["The indices and the reflectance, at normal incidence, hold well below the gap and above the vibrations, and the polarisability is by Clausius and Mossotti's relation. A single permittivity is a mean over directions, and the single index and the reflectance follow from the mean electronic permittivity. The principal indices are listed lowest first, and the birefringence is their spread.", "Tensors have x along a and y in the plane of a and b, and a Born tensor is that of the atom at its site's listed position, with a row for each direction of the field.", "The structure's stability wasn't tested in HSE06.", "The remaining notes are on the crystal's structure and ground state.", "A non-collinear magnetic order, of which none was calculated, may be lower.", "r²SCAN+rVV10 can choose the wrong magnetic order, or give one to a crystal that really has none."], "caution": "Some of these results are doubtful; see the notes after them.", "values": {"electronic_permittivity": 15.7, "refractive_index": 3.97, "principal_refractive_indices": [2.598, 4.498, 4.498], "birefringence": 1.9, "reflectance_below_the_gap": 0.357, "electronic_polarisability_Å3_per_formula_unit": 11.9, "electronic_permittivity_tensor": [[20.2, 0, 0], [0, 20.2, 0], [0, 0, 6.75]], "born_charges_e": [{"site": "Mn", "mean": 2.68, "tensor": [[4.0, 0, 0], [0, 4.0, 0], [0, 0, 0.04]]}, {"site": "Se", "mean": -0.67, "tensor": [[-1.17, 0, 0], [0, -1.17, 0], [0, 0, 0.33]]}, {"site": "S", "mean": -2.01, "tensor": [[-2.83, 0, 0], [0, -2.83, 0], [0, 0, -0.37]]}]}, "structure": {"cell": {"a": 3.421, "c": 17.693}, "sites": [["Mn", "3a", 0, 0, 0], ["Se", "3a", 0, 0, 0.2501], ["S", "3a", 0, 0, 0.7381]], "relaxed_in": "r²SCAN+rVV10", "starting_structure": "a calculated one from the Alexandria database"}, "ground_state": {"method": "r²SCAN+rVV10", "program": "dft", "energy_above_hull_meV_per_atom": 8, "magnetic_order": "antiferromagnetic"}, "notes_on_the_results": {"notes": ["Those differ slightly, which adds to the error of any difference between the runs, and can by itself fail a check.", "The field's first k-mesh was too coarse, so HSE06's response is from a finer one.", "Where the gap without exact exchange is narrow or closed, as it is here, HSE06's electronic permittivity can be far off.", "The remaining notes are on the crystal's structure and ground state.", "The crystal's relaxation began in space group Cm with 3 atoms in the primitive cell, and ended within 0.03 Å of the higher symmetry of space group R3m.", "In its magnetic order, a distortion strains the crystal by up to 0.4% and shifts atoms by up to 0.02 Å, which is averaged out in the structure that is given.", "Calculated moments can open a gap as narrow as this crystal's in one that is really a metal, as r²SCAN's do in TaSe₂, though a real gap may also be wider."]}, "run_times": {"this_property": ["HSE06 single point (12 atoms, 42 k-points, spin-polarised): 67 s on 16 vCPUs (Intel Xeon).", "HSE06 DFPT permittivity and Born charges with their ground state (12 atoms, 42 k-points, spin-polarised): 42 min on 32 vCPUs (Intel Xeon).", "PBEsol+U single point, 12 runs (12 atoms, spin-polarised): from 10 s (24 k-points, light settings) to 31 s (48 k-points) on 4 vCPUs (Intel Xeon), summing to 4.0 min.", "PBEsol+U single point (12 atoms, 392 k-points, spin-polarised): 51 s on 16 vCPUs (Intel Xeon).", "PBEsol+U search for the lowest filling of the orbitals, 2 runs (12 atoms, 18 k-points, spin-polarised, light settings): 24 to 42 s each on 4 vCPUs (Intel Xeon).", "PBEsol+U single point with band energies (12 atoms, 392 k-points, bands at 562 k-points, spin-polarised): 2.3 min on 16 vCPUs (Intel Xeon).", "HSE06 DFPT permittivity and Born charges with their ground state (12 atoms, 160 k-points, further k-points of its own for the field's response, spin-polarised): 99 min on 32 vCPUs (AMD EPYC).", "Together these used 77 vCPU-hours."]}}